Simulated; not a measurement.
{"formula": "BaAg2GeSe3S", "space_group": "P1", "property": "lattice thermal conductivity", "of": {"temperature_K": 600}, "method": {"name": "the phonons' Boltzmann equation with three-phonon, four-phonon and isotope scattering, and wave-like tunnelling between branches, on forces from r²SCAN+rVV10", "program": "The DFT code, phono3py 4.13 and FourPhonon 1.3, with our own scripts for the force constants", "known_error": "In our tests near 300 K, some in PBEsol, crystals that were too anharmonic for this method or had imaginary modes came out at 0.3 to 4 times the measured value."}, "notes": ["Se and S are ordered here on sites with like surroundings, over which a real sample may mix them at random. The conductivity is the ordered model's. Scattering by disorder is left out, so the disordered alloy's may be several times lower, above all where it mixes unlike masses.", "An element's sites are numbered in the order in which the structure lists them.", "Wavevectors q are in the reciprocal axes of the conventional cell.", "The remaining notes are on the crystal's structure and ground state.", "r²SCAN+rVV10 puts Cu's and Ag's filled d levels too high, so such a compound's gap is typically 0.6 to 1.1 eV too narrow, and can close."], "caution": "Some of these results are doubtful; see the notes after them.", "structure": {"cell": {"a": 6.412, "b": 6.456, "c": 6.472, "alpha": 112.32, "beta": 114.46, "gamma": 101.35}, "sites": [["Ag", "1a", 0, 0, 0], ["Ag", "1a", 0.3587, 0.3601, 0.9683], ["Ba", "1a", 0.1812, 0.6716, 0.4926], ["Ge", "1a", 0.6652, 0.178, 0.4909], ["Se", "1a", 0.0225, 0.5324, 0.8766], ["Se", "1a", 0.6435, 0.1465, 0.1062], ["Se", "1a", 0.7098, 0.8253, 0.4944], ["S", "1a", 0.3199, 0.1973, 0.4829]], "relaxed_in": "r²SCAN+rVV10", "starting_structure": "a calculated one from the Open Quantum Materials Database"}, "values": {"conductivity_W_per_m_K": null}, "ground_state": {"method": "r²SCAN+rVV10", "program": "dft", "energy_above_hull_meV_per_atom": 3, "magnetic_order": "none"}, "notes_on_the_results": {"notes": ["The conductivity isn't settled, since in displacements as large as thermal motion's at 600 K the cubic forces are 30.6% of the harmonic ones, and we trust force constants of the lattice at rest only up to 30%. The fitted force constants give no imaginary phonon.", "Its phonons' widths are on average 24.0% of their frequencies, counting none as over 100%, where we trust this perturbation theory only up to 8%. Without four-phonon scattering, whose calculated rates are unsure once they are so high, the mean width would be 8.2%. The solution itself came to 0.35 W/(m K), as a mean over directions. That and the figures below may be far off, and count as no values. In our tests, crystals that were too anharmonic mostly came out at 0.4 to 0.9 times their measured conductivities, but CuI at 4 times. The force constants were fitted to the forces in 296 randomly displaced supercells, with Born charges found by perturbation theory with r²SCAN.", "By direction, the solution came to 0.35 W/(m K) along a, 0.32 along b and 0.35 along c, and its principal values are 0.28, 0.30 and 0.47. The lowest lies 11° from the normal to a and c.", "The heat capacity is 1.60 MJ/(m³ K). In displacements as large as classical thermal motion's, the cubic forces are 31% of the harmonic ones. The strongest bonds set that figure, which says little of a loosely held atom. Over all the modes, most of which carry little heat, the phonons' widths are on average 24.0% of their frequencies, and would be 8.2% without four-phonon scattering. Four-phonon collisions make 36% of the scattering of those that carry the heat.", "Half of the heat is carried by phonons below 23 cm⁻¹, and nine tenths below 117, in a spectrum that reaches 387 and whose widest gap runs from 290 to 373. Half is carried by free paths of over 4.1 nm, in modes that hold 0.55% of the heat capacity. Half is carried by phonons that are faster than 1.5 km/s, and half by those that live longer than 2.6 ps. These medians follow whichever modes still carry the heat, so more scattering can raise them.", "By frequency, in steps of 20 cm⁻¹ from zero, the shares of the heat are 35, 33, 4, 8, 6, 6, 2 and 3%, with 4% above 160. By branch, counted from the lowest at each wavevector, the first 6 carry 25, 26, 17, 1, 1 and 1%, and the other 18 together 29%.", "These are the 8 modes with the largest shares of the heat on this mesh of 1,331 wavevectors, each with its number of equivalent wavevectors, its frequency, speed and lifetime, and their joint share: branch 3 at q = (1/11, 0, 0), ×2, 21 cm⁻¹, 3.7 km/s, 6.7 ps, 3.3%; branch 3 at q = (0, 1/11, −1/11), ×2, 21 cm⁻¹, 3.7 km/s, 5.7 ps, 2.8%; branch 1 at q = (0, 1/11, −1/11), ×2, 10 cm⁻¹, 1.8 km/s, 22 ps, 2.4%; branch 3 at q = (1/11, −1/11, 0), ×2, 23 cm⁻¹, 3.8 km/s, 4.8 ps, 2.4%; branch 1 at q = (1/11, 0, 0), ×2, 9 cm⁻¹, 1.8 km/s, 19 ps, 2.2%; branch 2 at q = (0, 0, 1/11), ×2, 11 cm⁻¹, 1.7 km/s, 17 ps, 1.8%; branch 2 at q = (0, 1/11, 0), ×2, 10 cm⁻¹, 1.9 km/s, 12 ps, 1.5%; branch 2 at q = (1/11, 1/11, −1/11), ×2, 13 cm⁻¹, 1.6 km/s, 18 ps, 1.5%. The modes nearest Γ also stand for the longer waves that the mesh misses, so their shares, and those of the lowest frequencies, depend on the mesh. The four-phonon rates are sampled at random, so the lifetime and share of a mode that is scattered mostly that way can be far off.", "It would be 39% higher without four-phonon scattering, the same with one isotope of each element, and the same by relaxation times, which treat every collision as resisting the flow. Tunnelling between modes gives 56% of it, or 0.20 W/(m K), which is left out of the shares of the heat above. Our own correction for the longest sound waves, which phono3py's mesh samples poorly, gives 7% of the conductivity. In grains of 100 nm, whose walls scatter every phonon, it is 0.34 W/(m K), or 97% as much. That includes 0.20 W/(m K) of tunnelling, which was calculated again with the walls' scattering added to the modes' widths. Of the heat in those grains, tunnelling aside, half is carried below 25 cm⁻¹ and nine tenths below 121, and the lowest three branches carry 65%. With tunnelling, the conductivity within such a grain is 0.33 W/(m K) along a, 0.31 along b and 0.34 along c. Tunnelling isn't calculated again for the mean values without four-phonon scattering and with one isotope of each element, but is held at 0.20 W/(m K).", "By the fitted force constants, the lowest optical mode at Γ is 36 cm⁻¹, with 37% of its kinetic energy on Ag (28% on Ag2), 36% on Ba and 26% on Se (11% on Se2); and the lowest mode of the waves that double the cell, at q = (1/2, 1/2, 0), is 28 cm⁻¹, with 60% of its kinetic energy on Ag (38% on Ag2 and 22% on Ag1) and 30% on Se (13% on Se2 and 10% on Se1). Under 40 cm⁻¹ the fit can be off by tens of cm⁻¹, and can hide a weak instability. A mode can be low because its atoms are heavy, so these shares needn't show which atom is held most loosely.", "At 600 K its phonons are strongly damped. Heat then also shifts their frequencies, which is left out, and can change the value by a third or more.", "A separate calculation of its harmonic spectrum, by frozen waves, found no imaginary mode at its own wavevectors."]}, "run_times": {"this_property": ["Drawing of randomly displaced supercells: 2 s on 4 vCPUs (Intel Xeon).", "r²SCAN+rVV10 single point, 212 runs: from 7 s (32 atoms, 2×2×2 k-mesh) to 30 s (32 atoms, 12 k-points) on 16 vCPUs, summing to 43 min.", "r²SCAN+rVV10 single point, 88 runs (24 atoms): from 14 s (9 k-points) to 25 s (12 k-points) on 4 vCPUs (AMD EPYC), summing to 27 min.", "r²SCAN DFPT permittivity and Born charges with their ground state (8 atoms, 6×6×6 k-mesh, further k-points of its own for the field's response): 3.8 min on 16 vCPUs (AMD EPYC).", "phono3py and FourPhonon, phonon Boltzmann transport with three-phonon scattering and randomly sampled four-phonon processes, after a fit of force constants to given forces (8 atoms, 1,331 three-phonon q-points): 19 min on 16 vCPUs (AMD EPYC).", "Together these used 19 vCPU-hours."]}}